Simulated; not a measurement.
{"formula": "CdSe", "space_group": "F-43m", "property": "the elastic constants, and the bulk, shear and Young's moduli", "method": {"name": "small strains, starting from the crystal as relaxed in revPBE+D3", "program": "our DFT code", "run_in": "revPBE+D3", "as_run": ["Our DFT code strained the relaxed crystal, in revPBE+D3."], "in_general": "The cell is strained slightly along each independent direction, its atoms are relaxed, and the elastic constants are read from the stresses, in the ground state's own method and magnetic order. The moduli are Hill's means for a dense polycrystal at 0 K. They say how a perfect crystal gives at first, and nothing of when it yields or breaks. Our DFT code, VASP or ABINIT gives the forces and stresses, and our own scripts fit the constants to them. Outside our DFT code they also relax the atoms, and they correct VASP's stress for its cutoff."}, "notes": ["Our DFT code strained the relaxed crystal, in revPBE+D3."], "structure": {"cell": {"a": 6.088}, "sites": [["Cd", "4a", 0, 0, 0], ["Se", "4c", 0.25, 0.25, 0.25]], "relaxed_in": "revPBE+D3", "starting_structure": "a calculated one from the Materials Project"}, "values": {"bulk_modulus_in_GPa": 51, "shear_modulus_in_GPa": 12, "Young's_modulus_in_GPa": 34}, "notes_on_the_results": {"notes": ["Elastic constants in GPa (atoms relaxed under strains of about 1%): C₁₁ = 59.3, C₁₂ = 46.5, C₄₄ = 18.9.", "A polycrystal, by Hill's mean: bulk modulus 50.8 GPa, shear modulus 12.2 GPa, Young's modulus 34.0 GPa, Poisson's ratio 0.39."]}, "run_times": {"this_calculation": ["Our DFT code, revPBE+D3 relaxation in a fixed cell for the elastic constants, 2 runs (2 atoms, 1,024 k-points, 3 steps): 9 s each on 4 vCPUs (AMD EPYC)."]}}